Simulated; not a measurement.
{"formula": "Y2MgIrO6", "space_group": "P2_1/c", "property": "refractive index and optical absorption", "method": {"name": "r²SCAN by independent particles, moved to HSE06's gap, without excitons, local fields, phonons or spin–orbit coupling", "program": "dft", "known_error": "We have no test on magnets, and in our tests on 54 other crystals with direct gaps over 1.2 eV, it missed the refractive index measured below the gap by 3% on average."}, "notes": ["Spin–orbit coupling, which is left out, may change the gap and this spectrum.", "The onsets share the error of HSE06's gap. In our one test on a magnet of a 4d or 5d metal HSE06's gap was about 2 eV wider than the measured one, and in 44 magnetic insulators of 3d metals it missed by 0.7 eV on average.", "The remaining notes are on the crystal's structure and ground state.", "The ground state's band edges weren't searched for again with spin–orbit coupling, so its gap with that may be too wide. The ground state's two gaps alone don't show whether spin–orbit coupling has inverted the bands.", "The magnetic orders were compared without spin–orbit coupling, which is strong on Ir, and can change which is lowest.", "r²SCAN can choose the wrong magnetic order, or give one to a crystal that really has none."], "caution": "Some of these results are doubtful; see the notes after them.", "structure": {"cell": {"a": 5.299, "b": 5.675, "c": 9.278, "beta": 124.97}, "sites": [["Y", "4e", 0.2726, 0.0747, 0.7473], ["Mg", "2a", 0, 0, 0], ["Ir", "2d", 0.5, 0, 0.5], ["O", "4e", 0.1337, 0.0417, 0.2533], ["O", "4e", 0.2463, 0.6968, 0.0606], ["O", "4e", 0.3789, 0.1999, 0.0601]], "relaxed_in": "r²SCAN", "starting_structure": "a guess, made by putting other elements into another crystal's structure, and relaxing or resizing it with learned potentials"}, "values": {"refractive_index_at_long_wavelengths": 2.37, "electronic_permittivity": 5.63, "refractive_index_at_589_nm": 1.5, "refractive_index_at_589_nm_by_polarisation": {"nearly perpendicular to the ab plane": 1.33, "along b": 1.44, "at 7° from a": 1.75}, "birefringence_at_long_wavelengths": 0.199, "birefringence_at_589_nm": 0.416, "abbe_number": null, "onset_of_direct_absorption_at_1_per_μm_eV": 1.54, "onset_above_band_gap_eV": 0.0, "onset_of_direct_absorption_at_10_per_μm_eV": 1.55, "direct_absorption_at_589_nm_per_μm": 11, "efficiency_of_an_ideal_solar_cell_0.5_μm_thick_by_direct_absorption_percent": 26.0}, "ground_state": {"method": "r²SCAN", "program": "dft", "energy_above_hull_meV_per_atom": 31, "magnetic_order": "antiferromagnetic"}, "notes_on_the_results": {"notes": ["Every transition is moved up by 1.20 eV, which makes the least direct gap 1.54 eV, as in HSE06. That is also its band gap.", "The transition across r²SCAN's least direct gap is weak: its Kane energy 2|p|²/m is 0.02 eV, as a mean over polarisations. Several states lie at each end, and the Kane energy is summed over those at one end. No transition at that point up to 3.0 eV higher has a mean Kane energy of 1 eV. But absorption is strong just above that gap, so the transition across the least direct gap doesn't describe the edge.", "Up to 9 eV, the mean ε₂, smoothed, has 5 peaks, of which the lowest in energy and the most prominent are 6.0 at 1.7 eV, 1.4 at 2.5 eV, 2.8 at 4.0 eV and 6.1 at 7.3 eV.", "Light of 589 nm lies above the direct gap, so the index there is the real part of a complex one, which we haven't tested and which can change fast with the wavelength. The mean index rises by 0.1701 from 656 to 486 nm, for an Abbe number of 2.9, which doesn't count, since the crystal absorbs at or near those wavelengths.", "Sunlight (AM1.5G) offers 27.8 mA/cm² above the band gap of 1.54 eV, of which a film 500 nm thick on a mirror, with no reflection at its front, absorbs 22.9. With only the radiative loss of a perfect absorber with that gap, a film's efficiency would be 26.0%. That is as uncertain as the absorption near the edge.", "The shift exceeds the gap that it corrects, so the strength of the absorption near the edge is uncertain. Where that absorption is strong, the index is uncertain too, even at long wavelengths. In a magnet one shift for all transitions is crude, and those within an ion's own shell, which colour many such crystals, are missing. If p, d or f levels of Ir form a band edge, spin–orbit coupling mixes them, which can brighten a weak or forbidden transition, though not one that parity forbids.", "HSE06 can hold up moments and open a false gap in a compound of a 4d or 5d metal that is really a metal, as many ruthenates and molybdates are.", "The remaining notes are on the crystal's structure and ground state.", "Without a U, the gap in r²SCAN of a compound with moments on an open d shell can be several times too narrow."]}, "run_times": {"this_property": ["HSE06 single point with band energies (40 atoms, 18 k-points, bands at 8 k-points, spin-polarised): 2.2 min on 32 vCPUs (AMD EPYC).", "r²SCAN single point with independent-particle optics, 2 runs (40 atoms, 96 k-points, spin-polarised): 80 s (1 k-point for the optics, 105 empty bands) and 83 min (165 empty bands) on 16 vCPUs (AMD EPYC).", "Together these used 24 vCPU-hours."]}}